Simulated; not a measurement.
{"formula": "SrCaMgZn", "space_group": "F-43m", "property": "Bader charges", "method": {"name": "r²SCAN, with Bader's analysis of the density", "program": "our DFT code", "known_error": "In our tests on over 100 crystals, our DFT code's and VASP's mean charges of an element differed by 0.01 e in the median, and by about 0.3 e at most, in perchlorates, where our DFT code's match a calculation with all the electrons."}, "notes": ["A Bader charge is not an oxidation state: in a salt it's usually smaller, and in an alloy it also counts how the atoms share the space.", "Our own script averages the atoms' charges, and gives any maximum of the density on a bond between two like atoms of a non-metal or metalloid to those atoms.", "Electrons between the atoms, as in an electride, count as an atom's unless the density has a maximum there."], "values": {"mean_charges_e": {"Sr": 1.17, "Ca": 1.23, "Mg": -0.87, "Zn": -1.53}, "mean_basin_volumes_Å3": {"Sr": 22.9, "Ca": 18.0, "Mg": 38.5, "Zn": 41.9}}, "structure": {"cell": {"a": 7.858}, "sites": [["Sr", "4a", 0, 0, 0], ["Ca", "4b", 0.5, 0.5, 0.5], ["Mg", "4c", 0.25, 0.25, 0.25], ["Zn", "4d", 0.75, 0.75, 0.75]], "relaxed_in": "r²SCAN", "starting_structure": "a calculated one from the Alexandria database"}, "ground_state": {"method": "r²SCAN", "program": "our DFT code", "energy_above_hull_meV_per_atom": 94, "magnetic_order": "none"}, "run_times": {"this_property": ["Our DFT code, r²SCAN single point with Bader charges (4 atoms, 12×12×12 k-mesh): 16 s on 4 vCPUs (Intel Xeon)."]}}